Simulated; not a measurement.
{"material": "Pmmn Ag₃Sn(001) on I4/mmm TiAl₃(101)", "family": "joints between two conductors", "design": {"substrate": "TiAl3", "film": "Ag3Sn", "fit": 1}, "method": "One abrupt interface between two stoichiometric slabs in vacuum, at 0 K, with the film strained to the substrate. Indices are on the axes of each space group's standard setting. Each crystal was relaxed beforehand in r²SCAN+rVV10 in VASP. The learned potential PET-MAD ranked its faces and endings, and with D3 chose the arrangement, and but for magnetic metals and some other magnets set the film's thinning and inner displacements and each slab's far face, which DFT holds as they are. r²SCAN+rVV10 in our DFT code (PAW, 480 eV, dipole correction) relaxed up to 6 Å on each side of the interface, and the same atoms of each slab alone, for up to three pairs of endings. The values are those of the pair with the highest work of separation less the cost of its two cuts, which is the potential's less what the bare slabs gain in DFT.", "check_against_measurements": {"summary": "The works were compared with published values for 30 pairs. The 6 pairs of solid elements, whose values rest on estimated surface energies, were 0.27 J/m² off (root mean square), but the 24 of a metal on a carbide, nitride or boride, mostly measured as liquid drops and then raised by 28% (the median by which the solid metals' calculated surface energies exceed their liquids' measured surface tensions), were 1.3 J/m² too high on average, and their differences hardly beat predicting none (1.15 against 1.26 J/m²). The work functions of 41 faces, nearly all of elements, were 0.31 eV off, and 0.11 eV too low on average. Works between other compounds, and the distance, are unchecked. About a fifth of the library was added after this comparison: most of its magnets, ordered alloys and semimetals, every crystal of over 24 atoms, and those with Pr, Nd or a noble gas.", "properties": {"work of separation": {"bar": "missed, with an error in a change of 1.18 J/m², against a bar of 0.45 and 1.44 for predicting no change", "least_change_taken_as_resolved": "1.45 J/m²"}, "contact potential": {"bar": "missed, with an error in a change of 0.41 eV, against a bar of 0.30 and 0.82 for predicting no change", "least_change_taken_as_resolved": "0.45 eV"}}}, "warnings": ["Nothing tests how far the two crystals would react in time, or whether this interface could be grown. Other faces, endings or oxygen contents can give very different values."], "substrate": {"formula": "TiAl3", "space_group": "I4/mmm", "lattice_lengths_A": [3.816, 3.816, 8.548], "face": "(101)", "cells_in_the_ending": 1, "outer_planes_before_relaxing": "Al, Ti at 0.9 Å, Al at 1.7 Å, Al at 2.6 Å", "on_the_relaxed_bare_face": "each element's outermost atom lies at a depth of 0.0 Å for Al and 0.8 Å for Ti", "bare_work_function_eV": 4.47}, "film": {"formula": "Ag3Sn", "space_group": "Pmmn", "lattice_lengths_A": [4.764, 6.022, 5.165], "face": "(001)", "cells_in_the_ending": 1, "outer_planes_before_relaxing": "AgSn, Ag₂ at 0.9 Å, Ag₂ at 2.6 Å", "on_the_relaxed_bare_face": "each element's outermost atom lies at a depth of 0.0 Å for Sn and 0.2 Å for Ag", "note": "The lattice lengths are the unstrained crystal's, and the bare levels the strained film's.", "bare_work_function_eV": 4.5}, "fit": "2 cells of Ag₃Sn(001) on 3 of TiAl₃(101), with [1-10] along [1-3-1], in 53.6 Å² and 96 atoms; the film is strained by −1.7% and −5.0% in the plane and +4.5% along its normal", "values": {"work_of_separation_J_per_m2": 2.37, "shortest_distance_across_A": 2.64, "contact_potential_eV": 0.03}, "standard_errors": {}, "definitions": {"work_of_separation_J_per_m2": "The energy to part the interface into two relaxed slabs, with the film still strained.", "shortest_distance_across_A": "The shortest distance between an atom of the substrate and one of the film.", "contact_potential_eV": "The film's work function less the substrate's, on the bare faces that join."}, "search": ["the learned potential PET-MAD, with D3's dispersion, relaxed 32 placings of 2 pairs of endings, and has a work of separation of 2.42 J/m² for this one", "TiAl₃ ends, before relaxing and in one cell of its face, in Al, Ti at 0.9 Å, Al at 1.7 Å, Al at 2.6 Å", "Ag₃Sn ends, before relaxing and in one cell of its face, in AgSn, Ag₂ at 0.9 Å, Ag₂ at 2.6 Å"], "other_endings": ["in the same DFT with TiAl₃ ending in Al, Al at 0.9 Å, Ti at 1.7 Å, Al at 2.6 Å, which ranks 0.43 J/m² behind: contact potential +0.45 eV and work of separation 1.94 J/m², with a bare work function of 4.06 eV for TiAl₃ and Ag–Al nearest across (its joined cell's furthest atom, of Ag, moved 1.11 Å)"], "bonding": "shortest distance across 2.64 Å (Ag–Al, the film's atom first); contacts within 1.17 times their covalent radii and 0.7 Å of both atoms' shortest: Ag–Al 14.9 per nm² at 2.64–3.10 Å, Sn–Ti 5.6 per nm² at 2.75–3.01 Å, Ag–Ti 3.7 per nm² at 2.78–2.80 Å, Sn–Al 3.7 per nm² at 2.80–3.01 Å", "structure": {"cell_A": [[5.723, 4.681, 0.0], [-5.723, 4.681, 0.0], [0.0, 0.0, 43.2]], "symbols": "Al Al Ti Al Al Al Ti Al Al Al Ti Al Al Al Ti Al Al Al Ti Al Al Al Ti Al Al Al Ti Al Al Al Ti Al Al Al Ti Al Al Al Ti Al Al Al Ti Al Al Al Ti Al Sn Ag Ag Ag Ag Ag Ag Sn Sn Ag Ag Ag Ag Ag Ag Sn Sn Ag Ag Ag Ag Ag Ag Sn Sn Ag Ag Ag Ag Ag Ag Sn Sn Ag Ag Ag Ag Ag Ag Sn Sn Ag Ag Ag Ag Ag Ag Sn", "substrate_atoms": 48, "positions_from_the_learned_potential_A": [[-0.0, 8.22, 7.2], [1.9, 6.54, 7.94], [-0.0, 4.69, 8.78], [-0.0, 7.41, 9.71], [1.91, 5.46, 10.55], [-3.82, 3.52, 11.41], [-0.0, 6.25, 12.27], [-0.0, 8.98, 13.14], [1.91, 7.03, 14.01], [-0.0, 5.08, 14.87], [-0.0, 7.81, 15.74], [1.91, 5.85, 16.61], [-3.81, 3.9, 17.41], [-0.0, 6.59, 18.34], [-1.98, 4.65, 19.15], [1.93, 7.41, 19.94], [1.9, 3.54, 7.2], [-1.91, 6.54, 7.94], [-3.82, 4.69, 8.78], [1.91, 2.73, 9.71], [-1.91, 5.46, 10.55], [3.81, 3.52, 11.41], [1.91, 1.57, 12.27], [1.91, 4.3, 13.14], [-1.91, 7.03, 14.01], [-3.82, 5.08, 14.86], [1.91, 3.14, 15.75], [-1.92, 5.87, 16.6], [3.84, 3.91, 17.49], [1.91, 1.97, 18.38], [-5.62, 4.66, 19.17], [-1.77, 7.48, 20.01], [-1.91, 3.54, 7.2], [-0.0, 1.86, 7.94], [3.81, 4.69, 8.78], [-1.91, 2.73, 9.71], [-0.0, 0.78, 10.55], [-0.0, 3.52, 11.41], [-1.91, 1.57, 12.27], [-1.91, 4.3, 13.14], [-0.0, 2.35, 14.01], [3.82, 5.08, 14.87], [-1.9, 3.12, 15.73], [0.02, 1.18, 16.6], [-0.02, 3.9, 17.46], [-1.9, 1.9, 18.33], [1.87, 4.64, 19.23], [-0.14, 2.79, 20.04], [-0.77, 7.8, 36.0], [-3.62, 3.11, 35.79], [0.65, 0.77, 35.01], [-2.18, 5.45, 35.0], [0.65, 7.79, 33.28], [-2.19, 3.11, 33.28], [-0.76, 0.77, 32.39], [-3.63, 5.45, 32.25], [-0.76, 7.79, 30.6], [-3.63, 3.11, 30.49], [0.66, 0.77, 29.59], [-2.19, 5.45, 29.59], [0.67, 7.79, 27.9], [-2.2, 3.11, 27.9], [-0.76, 0.77, 26.99], [-3.62, 5.45, 26.88], [-0.78, 7.78, 25.22], [-3.64, 3.11, 25.04], [0.66, 0.75, 24.21], [-2.24, 5.4, 24.13], [0.62, 7.82, 22.42], [-2.16, 3.18, 22.28], [-0.87, 0.71, 21.67], [-3.7, 5.47, 21.34], [-0.77, 3.12, 36.0], [2.1, 3.11, 35.79], [0.65, 5.45, 35.01], [3.55, 5.45, 35.0], [0.65, 3.11, 33.28], [3.54, 3.11, 33.28], [-0.76, 5.45, 32.39], [2.1, 5.45, 32.25], [-0.76, 3.11, 30.6], [2.1, 3.11, 30.49], [0.66, 5.45, 29.59], [3.53, 5.45, 29.59], [0.67, 3.11, 27.9], [3.52, 3.11, 27.9], [-0.76, 5.45, 26.99], [2.1, 5.45, 26.88], [-0.8, 3.12, 25.2], [2.07, 3.1, 25.13], [0.58, 5.47, 24.24], [3.55, 5.47, 24.27], [0.67, 3.07, 22.57], [3.52, 3.04, 22.59], [-0.65, 5.42, 21.47], [2.11, 5.43, 21.88]], "relaxed_positions_A": [[-0.0, 8.22, 7.2], [1.9, 6.54, 7.94], [-0.0, 4.69, 8.78], [-0.0, 7.41, 9.71], [1.91, 5.46, 10.55], [-3.82, 3.52, 11.41], [0.0, 6.25, 12.27], [0.0, 8.98, 13.14], [1.91, 7.03, 14.01], [-0.01, 5.09, 14.89], [-0.01, 7.83, 15.76], [1.89, 5.87, 16.63], [-3.82, 3.92, 17.44], [-0.01, 6.63, 18.38], [-1.99, 4.67, 19.2], [1.93, 7.4, 20.01], [1.9, 3.54, 7.2], [-1.91, 6.54, 7.94], [-3.82, 4.69, 8.78], [1.91, 2.73, 9.71], [-1.91, 5.46, 10.55], [3.81, 3.52, 11.41], [1.91, 1.57, 12.27], [1.91, 4.3, 13.14], [-1.91, 7.03, 14.01], [-3.82, 5.1, 14.87], [1.9, 3.16, 15.78], [-1.93, 5.88, 16.63], [3.83, 3.95, 17.53], [1.89, 2.01, 18.41], [-5.62, 4.67, 19.23], [-1.82, 7.48, 20.06], [-1.91, 3.54, 7.2], [-0.0, 1.86, 7.94], [3.81, 4.69, 8.78], [-1.91, 2.73, 9.71], [-0.0, 0.78, 10.55], [-0.0, 3.52, 11.41], [-1.91, 1.57, 12.27], [-1.91, 4.3, 13.14], [0.0, 2.35, 14.01], [3.82, 5.09, 14.89], [-1.91, 3.14, 15.75], [0.01, 1.2, 16.63], [-0.04, 3.93, 17.5], [-1.9, 1.94, 18.36], [1.84, 4.66, 19.26], [-0.15, 2.79, 20.1], [-0.74, 7.75, 36.13], [-3.6, 3.06, 35.92], [0.68, 0.73, 35.14], [-2.15, 5.41, 35.13], [0.67, 7.75, 33.41], [-2.16, 3.06, 33.41], [-0.74, 0.72, 32.52], [-3.6, 5.4, 32.38], [-0.74, 7.74, 30.73], [-3.6, 3.06, 30.62], [0.69, 0.73, 29.72], [-2.16, 5.4, 29.72], [0.7, 7.74, 28.03], [-2.17, 3.07, 28.03], [-0.74, 0.72, 27.12], [-3.6, 5.41, 27.02], [-0.73, 7.74, 25.28], [-3.6, 3.06, 25.16], [0.72, 0.71, 24.33], [-2.2, 5.36, 24.25], [0.67, 7.74, 22.55], [-2.14, 3.11, 22.44], [-0.77, 0.67, 21.78], [-3.66, 5.38, 21.4], [-0.74, 3.07, 36.13], [2.13, 3.06, 35.92], [0.68, 5.41, 35.14], [3.57, 5.41, 35.13], [0.67, 3.07, 33.41], [3.56, 3.06, 33.41], [-0.74, 5.4, 32.52], [2.12, 5.4, 32.38], [-0.74, 3.06, 30.73], [2.12, 3.06, 30.62], [0.69, 5.41, 29.72], [3.56, 5.4, 29.72], [0.7, 3.06, 28.03], [3.55, 3.07, 28.03], [-0.74, 5.4, 27.12], [2.13, 5.41, 27.02], [-0.76, 3.07, 25.26], [2.12, 3.06, 25.25], [0.64, 5.41, 24.31], [3.58, 5.41, 24.35], [0.71, 3.02, 22.65], [3.57, 2.96, 22.68], [-0.64, 5.35, 21.55], [2.18, 5.35, 21.9]], "largest_force_eV_per_A": 0.038}, "run_times": ["structure search with the learned potential PET-MAD and D3 (96 atoms): 140 s on 16 vCPUs (AMD EPYC).", "r²SCAN+rVV10 relaxation of a slab in our DFT code, 5 runs (48 to 96 atoms): 26 to 233 s each on 16 vCPUs (AMD EPYC, Intel Xeon).", "r²SCAN+rVV10 single point of a slab in our DFT code, 5 runs (48 to 96 atoms): 22 to 311 s each on 16 vCPUs (AMD EPYC, Intel Xeon)."]}